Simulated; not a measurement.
{"formula": "Ba3CrZr2O9", "space_group": "C2/m", "property": "relaxed structure and formation energy", "method": {"name": "r²SCAN+U (U = 1 eV on Cr)", "program": "dft", "known_error": "On oxides and halides with a U in our tests, it missed measured formation enthalpies by 0.03 eV per atom and volumes by 1% on average. Its competing phases and elements may have used any of our builds. Put on one zero, their energies agreed within 0.13 meV per atom in nine of ten, but about one magnetic run in fifty ended in another state."}, "notes": ["A learned potential took the relaxation's first steps, and DFT finished it. No distortion of lower symmetry was looked for, except any that an order of spins or orbitals brings, so the crystal may be unstable against one.", "The hull is built from a list of measured and predicted phases of these elements, in the same method. Most of those were relaxed by a learned potential and then loosely by DFT, which in a few left the potential's cell as it was.", "The energies of the metals with a U, and of O₂, F₂ and Cl₂, each have a shift that is fitted to measured formation enthalpies.", "A label such as Ba1 counts that element's sites, in the structure's order.", "The formation energy is relative to bcc Ba, Cr's fitted energy, ω-Zr (not its usual form) and O₂'s fitted energy.", "Our list of phases has no other structure of this formula, so none was compared.", "Its gap is called direct or indirect in the zone of the magnetic cell, which is twice as large as the crystal's primitive cell and folds its bands.", "r²SCAN+U can choose the wrong magnetic order, or give one to a crystal that really has none.", "With a U, an order of the d orbitals can distort a crystal far more than it really does."], "caution": "Some of these results are doubtful; see the notes after them.", "structure": {"cell": {"a": 10.088, "b": 5.779, "c": 7.115, "beta": 90.6}, "sites": [["Ba", "2a", 0, 0, 0], ["Ba", "4i", 0.3329, 0, 0.6635], ["Cr", "2c", 0, 0, 0.5], ["Zr", "4i", 0.3328, 0, 0.1752], ["O", "2b", 0, 0.5, 0], ["O", "4e", 0.25, 0.25, 0], ["O", "4i", 0.1642, 0, 0.3407], ["O", "8j", 0.0775, 0.2366, 0.6567]], "relaxed_in": "r²SCAN+U (U = 1 eV on Cr)", "before_relaxation": {"source": "a calculated one from the Alexandria database", "space_group": "P-3m1", "cell": {"a": 5.881, "c": 7.216}, "sites": [["Ba", "1a", 0, 0, 0], ["Ba", "2d", "1/3", "2/3", 0.3365], ["Cr", "1b", 0, 0, 0.5], ["Zr", "2d", "1/3", "2/3", 0.8255], ["O", "3e", 0.5, 0, 0], ["O", "6i", 0.1607, 0.8393, 0.6581]]}}, "values": {"formation_energy_eV_per_atom": -3.309, "energy_above_hull_meV_per_atom": 34, "band_gap_eV": 0.66, "gap_is_direct": true, "least_direct_gap_eV": 0.66, "density_g_per_cm3": 6.33, "volume_Å3_per_atom": 13.83, "magnetic_order": "antiferromagnetic", "kind_of_order_is_decided_in_this_method": true, "net_moment_μB_per_formula_unit": 0.0, "dimensions_of_bonding": 3, "is_polar": false, "nearest_neighbours_Å": {"Cr–O": 1.92, "Zr–O": 2.08, "Ba–O": 2.84}, "neighbours": {"Ba1 and Ba2": "12 O at 2.84 to 2.93 Å [BaO₁₂ cuboctahedron]", "Cr": "6 O (4 at 1.92 and 2 at 2.02 Å) [CrO₆ octahedron]", "Zr": "6 O (3 at 2.08, 1 at 2.11 and 2 at 2.13 Å) [ZrO₆ octahedron]", "O1 and O2": "2 Zr at 2.08 to 2.11 Å (180° apart) and 4 Ba at 2.89 to 2.93 Å", "O3 and O4": "1 Cr at 1.92 to 2.02 Å, 1 Zr at 2.08 to 2.13 Å (Cr–O–Zr 178 to 180°) and 4 Ba at 2.84 to 2.92 Å"}, "shortest_distances_of_other_pairs_Å": {"Ba–Zr": 3.47, "Ba–Cr": 3.54}, "lowest_mixture_of_other_formulas": [{"formula": "BaZrO3", "space_group": "Pm-3m", "share_of_atoms": 0.667, "formation_energy_eV_per_atom": -3.685, "structure_is_from": "the Materials Project"}, {"formula": "Ba3Cr2O8", "space_group": "C2", "share_of_atoms": 0.217, "formation_energy_eV_per_atom": -2.686, "structure_is_from": "the Materials Project"}, {"formula": "BaCr2O4", "space_group": "Pmmn", "share_of_atoms": 0.117, "formation_energy_eV_per_atom": -2.611, "structure_is_from": "the Materials Project"}], "energy_above_that_mixture_meV_per_atom": 34}, "notes_on_the_results": {"notes": ["The crystal's relaxation began in space group P-3m1 with 15 atoms in the primitive cell, and didn't keep that symmetry.", "Through its 12 O, Ba1 shares faces with 6 Ba, 2 Cr and 6 Zr, and corners with 12 Ba. Through its 12 O, Ba2 shares faces with 6 Ba, 3 Cr and 5 Zr, and corners with 12 Ba. Through its 6 O, Cr shares faces with 8 Ba, and corners with 6 Zr. Through its 6 O, Zr shares faces with 8 Ba, and corners with 3 Cr and 3 Zr (Zr–O–Zr 180°).", "Occupations of the d shells' natural orbitals, out of 1 for each spin, with U = 1 eV on Cr: Cr, majority 0.98 × 2, 0.43, 0.35, 0.33 and minority 0.33, 0.31, 0.20, 0.15 × 2.", "The electrons with a U may settle in several states, and this is the lowest that a search found in this cell. The orbitals with a U have less symmetry than the starting structure, and the atoms were free to follow.", "In our tests on oxides of tetravalent or pentavalent Cr, so narrow a gap in r²SCAN with a U was typically a quarter of HSE06's. So it may be several times too narrow, though the only one that we could set against measurement was too wide."]}, "run_times": {"relaxation_and_ground_state": ["The learned potential PET-OMat, first guess at the structure, which DFT may not use (15 atoms): 9 s on 4 vCPUs (Intel Xeon).", "r²SCAN+U single point, 2 runs (15 atoms, spin-polarised): 22 s (4×4×4 k-mesh) and 88 s (48 k-points) on 4 vCPUs (AMD EPYC).", "r²SCAN+U search for the lowest filling of the orbitals, 3 runs (spin-polarised, light settings): from 13 s (30 atoms, 9 k-points) to 2.5 min (15 atoms, 18 k-points) on 4 vCPUs (AMD EPYC), summing to 4.1 min.", "r²SCAN+U single point, 12 runs: from 13 s (15 atoms, 90 k-points, light settings) to 29 s (15 atoms, 48 k-points, spin-polarised) on 4 vCPUs (AMD EPYC), summing to 4.5 min.", "r²SCAN+U single point, 18 runs (spin-polarised): from 10 s (15 atoms, 144 k-points, light settings) to 39 s (30 atoms, 72 k-points, light settings) on 16 vCPUs (AMD EPYC), summing to 6.6 min.", "r²SCAN+U relaxation, 5 runs (15 atoms, spin-polarised): from 19 s (100 k-points, 5 steps) to 60 s (90 k-points, 10 steps) on 16 vCPUs (AMD EPYC), summing to 2.7 min.", "r²SCAN+U single point with band energies, 2 runs (30 atoms, 120 k-points, spin-polarised): 48 s (bands at 31 k-points) and 95 s (bands at 103 k-points) on 16 vCPUs (AMD EPYC).", "Together these used 3.8 vCPU-hours."]}}